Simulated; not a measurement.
{"formula": "Y2CuAl2", "space_group": "C2/m", "property": "electric field gradients and quadrupole couplings", "method": {"name": "r²SCAN", "program": "dft", "known_error": "In our tests on 74 crystals, 83 quadrupole couplings of various elements lay typically 10% from the measured ones, and within 25% four times in five, though small ones can be far off."}, "notes": ["The gradients are for atoms at rest. Vzz is the tensor's principal value of largest size. A coupling is the size of eQVzz/h, for the isotope's tabulated quadrupole moment Q (Stone, IAEA, INDC(NDS)-0833, 2021). A site's number counts its element's sites in the structure's order."], "caution": "Some of these results are doubtful; see the notes after them.", "structure": {"cell": {"a": 10.565, "b": 4.399, "c": 10.593, "beta": 118.19}, "sites": [["Y", "4i", 0.008, 0, 0.3309], ["Y", "4i", 0.1886, 0, 0.1079], ["Cu", "4i", 0.2734, 0, 0.6515], ["Al", "4i", 0.3484, 0, 0.442], ["Al", "4i", 0.4892, 0, 0.1203]], "relaxed_in": "r²SCAN", "starting_structure": "a calculated one from the Alexandria database"}, "values": {"sites": {"Y1": {"Vzz_1e21_V_per_m2": 3.71, "asymmetry": 0.77}, "Y2": {"Vzz_1e21_V_per_m2": 3.07, "asymmetry": 0.33}, "Cu": {"Vzz_1e21_V_per_m2": 2.16, "asymmetry": 0.16, "Vzz_axis": "towards a neighbouring Al", "isotope": "63Cu", "quadrupole_coupling_size_MHz": 11.5, "highest_NQR_line_MHz": 5.78}, "Al1": {"Vzz_1e21_V_per_m2": 1.64, "asymmetry": 0.86, "isotope": "27Al", "quadrupole_coupling_size_MHz": 5.81, "highest_NQR_line_MHz": 1.57}, "Al2": {"Vzz_1e21_V_per_m2": 0.73, "asymmetry": 0.03, "isotope": "27Al", "quadrupole_coupling_size_MHz": 2.59, "highest_NQR_line_MHz": 0.776}}}, "ground_state": {"method": "r²SCAN", "program": "dft", "energy_above_hull_meV_per_atom": 32, "magnetic_order": "none"}, "notes_on_the_results": {"notes": ["By Löwdin's projections, Cu's d orbitals hold 9.68 electrons, and dxy + dx²−y² − (dxz + dyz)/2 − dz² is −0.02, with z along the axis of Vzz. These counts move charge from anions to cations, so they compare only between sites with like neighbours, and to about 0.03 electron. A positive imbalance makes Vzz more positive, but uneven p orbitals, which aren't counted, often outweigh it.", "At Y1, Y2, Al1 and Al2, a coarser mesh of k-points may change the gradient by up to a quarter, or by 0.04 × 10²¹ V/m² where it is small.", "Where the asymmetry is near 1, Vzz's sign and axis say little."]}, "run_times": {"this_property": ["r²SCAN single point with electric field gradients, 2 runs (10 atoms): 17 s (960 k-points) and 37 s (2,304 k-points) on 16 vCPUs (AMD EPYC).", "r²SCAN single point (10 atoms, 480 k-points): 13 s on 16 vCPUs (AMD EPYC).", "Together these used 18 vCPU-minutes."]}}